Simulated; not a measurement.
{"material": "amorphous SiO₂/largely crystalline HfO₂ with an oxide layer of 50% Be and 50% Ti", "family": "dipole layers between amorphous silica and largely crystalline hafnia", "design": {"dopant": "Ti", "codopant": "Be", "share": 50}, "added_cations_1e14_per_cm2": {"Be": 3.63, "Ti": 3.63}, "method": "Learned potentials made this structure. NEP89 quenched the two films, and PET-MAD relaxed them, and then, with every mass set to 25 u, melted the middle of the stack at 5000 K, held it at 3200 K for 4.5 ps, cooled it to 1400 K in 9 ps and then to 100 K, and relaxed it. r²SCAN at 500 eV (PAW, Γ point, dipole correction) then relaxed it for up to 12 steps, towards 0.12 eV/Å. Atoms tagged 0 stayed where the potentials put them, and those tagged 2 moved as one body. The undoped stacks' and crystalline oxides' values were calculated beforehand in the DFT code, with the same PAW files. A threshold shift is the vacuum step of a blank, which is the same stack with a layer of HfO₂, less this stack's.", "check_against_measurements": "This method missed its check: for six elements, differences between mean shifts were 0.32 V off, where 0.25 was allowed and predicting no change gives 0.44. That supports a large change's direction, and not its size. The other quantities are unchecked. No measured shift was compared for Be. Measured with Ti alone, in other stacks: about +0.25 V for 1 nm of its oxide (Maeng et al., Applied Physics Letters 96, 082905, 2010).", "limits": "There is no silicon channel, gate metal or fixed charge, and the layer was put at the interface by hand. The potentials have no explicit long-range electrostatics. PET-MAD's energies favour large dipoles more than r²SCAN's do, so it probably exaggerates differences between layers. The slab's free faces can set its gap. The melt's height is fixed by an assumed volume for each oxide, which the added thickness mostly repeats.", "note": "This is one small glass. Its step scatters from glass to glass by 0.6 to 1.2 V, depending on the layer, so only the mean of many is a prediction. A state's shares are as the DFT code divides it among the atoms, and another division would give other shares.", "zero_of_the_shifts": "The blank only adds HfO₂ to HfO₂, which should shift nothing, yet its vacuum step lies 0.26 ± 0.05 V from that of the stack with no layer, for an unknown cause. So the zero of these shifts is unsure by about that much, and those from the blank were mostly more negative than the measured ones.", "threshold_shift_of_all_cells_V": {"mean": 0.081, "standard_error": 0.068, "cells": 128, "mean_from_the_stack_with_no_layer": 0.345}, "r2SCAN": {"vacuum_step_hafnia_less_silica_eV": -1.517, "slab_gap_eV": 3.183, "highest_filled_state_shares": {"O": 0.95, "Si": 0.0, "Hf": 0.05, "Be": 0.0, "Ti": 0.0}, "lowest_empty_state_shares": {"O": 0.22, "Si": 0.0, "Hf": 0.07, "Be": 0.0, "Ti": 0.7}, "threshold_shift_V": -0.123, "largest_force_left_eV_per_angstrom": 0.098, "dopants": {"Be": {"effective_coordination_number": 3.38, "oxygen_bond_angstrom": 1.585, "share_of_its_oxygens_on_Si": 0.36, "share_of_its_oxygens_on_Hf": 0.79}, "Ti": {"effective_coordination_number": 4.41, "oxygen_bond_angstrom": 1.887, "share_of_its_oxygens_on_Si": 0.05, "share_of_its_oxygens_on_Hf": 0.95}}, "Si_O_Si_bridges": 42, "oxygens_on_one_Si": 12, "O_O_bonds": 0}, "HSE06_on_that_structure": {"vacuum_step_hafnia_less_silica_eV": -1.619, "slab_gap_eV": 4.458}, "structure_from_the_learned_potentials": {"cell_angstrom": [10.5, 10.5, 28.0], "elements": "O O Si O Si O Si O O O O Si O Si O O Si O O O O O O Si O O O O Si O O O Si Si Si O O Si O O Si O Si O O Si Si O O Si O Si Si O Si Si O O O O O O O O O O O Si O O Si Si O O Hf Hf O O O Hf Hf O O O O Hf Hf O Hf O Hf Hf O O O O O O O Hf Hf O O O O O O O O O Hf Hf O O O Hf Hf O O Hf O Hf O O O O Hf O Hf Hf O Hf Hf O O O O O Hf O Hf O O O O O Be O O O Ti Be Be Ti Ti O O O Ti O Be O O O", "tags": "00001100111011010101000000110000100001011011001110101111010001100100101011122122111212212221211121221111211112211212122221222111222112221212122111111111111111111111", "positions_angstrom": [[2.664, 7.051, 7.386], [5.564, 3.476, 7.857], [6.219, 0.589, 6.887], [2.446, 10.055, 8.797], [5.433, 3.274, 11.731], [9.8, 3.813, 12.076], [6.163, 3.412, 6.356], [1.375, 8.033, 5.353], [6.425, 10.046, 13.036], [6.72, 6.83, 9.993], [7.921, 9.821, 10.019], [8.824, 4.387, 7.174], [7.065, 3.541, 11.87], [3.176, 4.614, 13.02], [7.292, 1.156, 7.999], [0.811, 5.485, 10.674], [5.41, 6.345, 5.863], [4.103, 6.916, 9.812], [6.736, 7.254, 5.554], [0.114, 10.121, 10.103], [0.376, 8.959, 7.604], [8.032, 5.595, 7.854], [9.531, 3.603, 8.415], [0.558, 3.048, 8.437], [3.46, 4.846, 8.435], [6.916, 9.828, 6.152], [4.877, 2.031, 12.64], [5.215, 9.086, 10.551], [0.179, 8.973, 6.006], [4.008, 6.889, 5.169], [3.392, 2.081, 8.457], [5.607, 4.732, 5.539], [0.743, 4.0, 11.274], [7.649, 8.38, 6.344], [3.836, 6.4, 8.313], [9.908, 4.815, 6.034], [5.872, 1.86, 5.89], [9.212, 10.493, 10.794], [5.21, 6.528, 7.462], [1.296, 7.879, 9.814], [8.334, 4.312, 12.549], [7.77, 8.082, 7.955], [5.379, 7.503, 10.649], [9.354, 6.884, 9.671], [9.162, 8.438, 5.707], [3.307, 0.58, 7.835], [7.94, 6.825, 8.92], [7.457, 8.084, 18.332], [10.269, 7.574, 11.997], [0.934, 4.253, 5.928], [4.765, 4.512, 12.582], [4.21, 3.451, 8.721], [7.374, 0.855, 9.603], [9.072, 10.224, 12.409], [1.046, 9.281, 9.051], [7.931, 9.746, 13.493], [0.987, 2.714, 5.307], [4.727, 3.469, 10.278], [1.383, 4.032, 7.458], [1.86, 5.415, 5.295], [4.829, 0.07, 7.583], [0.958, 2.992, 10.004], [8.719, 1.511, 10.342], [2.594, 0.757, 6.38], [7.766, 3.491, 6.375], [8.106, 5.927, 12.227], [0.278, 0.039, 5.499], [2.464, 6.873, 5.766], [3.258, 3.875, 14.529], [0.528, 1.597, 7.688], [0.2, 6.968, 10.576], [1.073, 1.298, 6.158], [4.589, 5.55, 17.053], [3.947, 0.452, 14.825], [0.95, 6.701, 17.653], [2.48, 8.657, 22.41], [1.01, 8.66, 21.017], [9.911, 3.597, 19.19], [8.981, 8.668, 20.81], [2.482, 1.655, 22.41], [1.827, 4.016, 16.063], [8.071, 0.238, 18.021], [10.16, 5.233, 16.477], [1.335, 10.408, 22.831], [8.048, 4.539, 14.183], [2.481, 5.153, 22.408], [10.398, 3.406, 21.295], [7.9, 5.205, 18.044], [7.735, 5.158, 22.394], [3.779, 6.906, 22.78], [5.144, 6.907, 21.304], [4.086, 1.533, 18.503], [3.778, 10.406, 22.785], [8.382, 2.754, 16.935], [7.311, 6.245, 15.824], [3.076, 10.256, 12.409], [8.981, 1.657, 20.812], [5.034, 6.854, 19.231], [1.013, 5.156, 21.012], [5.142, 10.407, 21.307], [3.602, 5.173, 18.769], [2.284, 8.408, 16.971], [4.875, 8.121, 16.995], [2.024, 3.753, 12.244], [3.727, 8.661, 20.824], [6.418, 2.462, 14.966], [2.126, 6.094, 15.915], [4.636, 3.4, 19.154], [2.627, 0.029, 18.383], [6.257, 8.658, 21.011], [5.145, 3.406, 21.304], [1.026, 10.035, 17.294], [2.496, 6.984, 18.951], [6.259, 1.655, 21.018], [4.926, 6.48, 14.617], [10.4, 6.908, 21.293], [3.751, 8.681, 18.64], [9.032, 6.91, 22.762], [6.588, 10.405, 22.829], [7.734, 8.659, 22.396], [8.985, 5.159, 20.809], [6.348, 6.584, 17.626], [1.334, 3.407, 22.831], [9.03, 10.41, 22.773], [3.731, 1.654, 20.824], [4.974, 10.315, 19.199], [5.027, 0.103, 11.8], [3.16, 2.59, 16.794], [7.736, 1.656, 22.4], [10.396, 10.41, 21.297], [3.779, 3.403, 22.78], [7.266, 1.211, 16.228], [9.407, 1.792, 18.578], [6.259, 5.158, 21.01], [6.59, 3.411, 22.825], [1.337, 6.905, 22.826], [1.814, 4.686, 18.035], [9.029, 3.409, 22.766], [6.772, 6.365, 13.852], [3.731, 5.153, 20.824], [4.495, 2.277, 15.143], [1.013, 1.658, 21.015], [6.59, 6.909, 22.824], [5.398, 1.338, 16.987], [10.162, 8.514, 17.466], [5.354, 7.162, 12.283], [4.024, 7.08, 13.283], [8.019, 8.049, 13.549], [0.214, 1.401, 17.101], [3.339, 8.263, 14.329], [3.69, 7.125, 15.856], [8.93, 7.247, 12.488], [0.573, 1.509, 15.561], [8.508, 4.68, 16.31], [2.684, 9.951, 14.096], [1.195, 0.07, 15.254], [10.122, 6.502, 19.143], [2.836, 6.152, 12.994], [8.825, 9.081, 18.706], [10.334, 10.455, 19.166], [9.203, 5.126, 19.206], [6.016, 1.191, 10.396], [0.62, 2.902, 15.064], [8.147, 10.427, 14.95]]}, "structure_after_r2SCAN": {"cell_angstrom": [10.5, 10.5, 28.0], "elements": "O O Si O Si O Si O O O O Si O Si O O Si O O O O O O Si O O O O Si O O O Si Si Si O O Si O O Si O Si O O Si Si O O Si O Si Si O Si Si O O O O O O O O O O O Si O O Si Si O O Hf Hf O O O Hf Hf O O O O Hf Hf O Hf O Hf Hf O O O O O O O Hf Hf O O O O O O O O O Hf Hf O O O Hf Hf O O Hf O Hf O O O O Hf O Hf Hf O Hf Hf O O O O O Hf O Hf O O O O O Be O O O Ti Be Be Ti Ti O O O Ti O Be O O O", "tags": "00001100111011010101000000110000100001011011001110101111010001100100101011122122111212212221211121221111211112211212122221222111222112221212122111111111111111111111", "positions_angstrom": [[2.664, 7.051, 7.386], [5.564, 3.476, 7.857], [6.219, 0.589, 6.887], [2.446, 10.055, 8.797], [5.69, 3.098, 11.533], [10.049, 3.701, 12.017], [6.163, 3.412, 6.356], [1.375, 8.033, 5.353], [6.428, 9.956, 12.896], [6.776, 6.854, 9.957], [7.883, 9.857, 9.984], [8.824, 4.387, 7.174], [7.313, 3.348, 11.675], [3.488, 4.559, 12.744], [7.292, 1.156, 7.999], [0.907, 5.404, 10.54], [5.41, 6.345, 5.863], [4.121, 6.996, 9.763], [6.736, 7.254, 5.554], [0.124, 10.045, 10.086], [0.376, 8.959, 7.604], [8.032, 5.595, 7.854], [9.531, 3.603, 8.415], [0.558, 3.048, 8.437], [3.46, 4.846, 8.435], [6.916, 9.828, 6.152], [4.893, 2.032, 12.522], [5.293, 9.201, 10.334], [0.179, 8.973, 6.006], [4.008, 6.889, 5.169], [3.392, 2.081, 8.457], [5.607, 4.732, 5.539], [0.952, 3.937, 11.187], [7.649, 8.38, 6.344], [3.836, 6.4, 8.313], [9.908, 4.815, 6.034], [5.872, 1.86, 5.89], [9.226, 10.444, 10.74], [5.21, 6.528, 7.462], [1.36, 7.841, 9.788], [8.544, 4.138, 12.4], [7.77, 8.082, 7.955], [5.437, 7.611, 10.486], [9.422, 6.886, 9.637], [9.162, 8.438, 5.707], [3.307, 0.58, 7.835], [8.002, 6.828, 8.9], [7.492, 8.002, 17.85], [10.369, 7.402, 11.992], [0.934, 4.253, 5.928], [5.196, 4.486, 12.484], [4.21, 3.451, 8.721], [7.43, 0.912, 9.598], [9.084, 10.097, 12.327], [1.075, 9.24, 9.038], [7.916, 9.536, 13.342], [0.987, 2.714, 5.307], [4.76, 3.517, 10.256], [1.383, 4.032, 7.458], [1.86, 5.415, 5.295], [4.829, 0.07, 7.583], [1.055, 2.899, 9.947], [8.818, 1.49, 10.298], [2.594, 0.757, 6.38], [7.766, 3.491, 6.375], [8.245, 5.73, 12.054], [0.278, 0.039, 5.499], [2.464, 6.873, 5.766], [3.487, 3.867, 14.26], [0.528, 1.597, 7.688], [0.287, 6.891, 10.535], [1.073, 1.298, 6.158], [4.546, 5.505, 16.661], [3.996, 0.308, 14.412], [0.924, 6.618, 17.238], [2.488, 8.579, 22.007], [1.018, 8.582, 20.614], [9.931, 3.531, 18.792], [8.989, 8.59, 20.406], [2.49, 1.577, 22.006], [1.938, 3.942, 15.674], [8.087, 0.155, 17.738], [10.137, 5.173, 16.124], [1.343, 10.33, 22.428], [8.211, 4.267, 13.999], [2.489, 5.075, 22.004], [10.406, 3.328, 20.891], [7.878, 5.138, 17.706], [7.743, 5.08, 21.991], [3.787, 6.828, 22.377], [5.152, 6.829, 20.901], [4.09, 1.46, 18.112], [3.786, 10.328, 22.382], [8.386, 2.639, 16.627], [7.217, 6.011, 15.424], [3.038, 10.225, 12.041], [8.989, 1.579, 20.409], [5.05, 6.768, 18.834], [1.021, 5.078, 20.608], [5.15, 10.329, 20.904], [3.6, 5.109, 18.383], [2.279, 8.343, 16.566], [4.868, 8.07, 16.63], [2.327, 3.666, 12.008], [3.735, 8.583, 20.421], [6.51, 2.289, 14.637], [2.097, 6.028, 15.503], [4.651, 3.331, 18.749], [2.636, -0.043, 17.979], [6.264, 8.58, 20.608], [5.153, 3.328, 20.901], [1.03, 9.967, 16.904], [2.489, 6.91, 18.532], [6.267, 1.577, 20.614], [4.904, 6.495, 14.319], [10.408, 6.83, 20.89], [3.755, 8.621, 18.252], [9.04, 6.832, 22.359], [6.596, 10.327, 22.426], [7.742, 8.581, 21.993], [8.992, 5.081, 20.406], [6.362, 6.484, 17.229], [1.342, 3.329, 22.428], [9.038, 10.332, 22.37], [3.739, 1.576, 20.42], [4.976, 10.232, 18.808], [5.024, 0.078, 11.716], [3.192, 2.463, 16.418], [7.744, 1.578, 21.997], [10.404, 10.332, 20.894], [3.787, 3.325, 22.377], [7.288, 1.065, 15.948], [9.452, 1.722, 18.201], [6.267, 5.08, 20.607], [6.597, 3.333, 22.422], [1.345, 6.827, 22.422], [1.833, 4.598, 17.626], [9.037, 3.331, 22.362], [6.643, 6.097, 13.458], [3.738, 5.075, 20.421], [4.583, 2.13, 14.79], [1.02, 1.58, 20.612], [6.598, 6.831, 22.421], [5.405, 1.191, 16.62], [10.176, 8.437, 17.062], [5.398, 7.27, 12.094], [4.053, 7.109, 13.002], [7.966, 7.864, 13.305], [0.251, 1.354, 16.715], [3.256, 8.198, 13.949], [3.644, 7.092, 15.529], [8.997, 7.066, 12.413], [0.634, 1.464, 15.194], [8.512, 4.548, 15.955], [2.637, 9.888, 13.727], [1.2, 0.02, 14.869], [10.117, 6.432, 18.744], [3.052, 6.052, 12.56], [8.848, 8.98, 18.32], [10.38, 10.36, 18.762], [9.196, 5.053, 18.807], [6.117, 1.379, 10.463], [0.76, 2.832, 14.653], [8.156, 10.164, 14.812]]}, "run_times": ["melt and quench of 2 cells with the learned potential PET-MAD, 64 runs (164 atoms): 2,217 to 6,527 s each on 4 vCPUs (AMD EPYC, Intel Xeon).", "r²SCAN relaxation, 128 runs (164 atoms): 104 to 839 s each on 16 vCPUs (AMD EPYC, Intel Xeon).", "HSE06 single point, 4 runs (164 atoms): 380 to 562 s each on 16 vCPUs (AMD EPYC)."]}